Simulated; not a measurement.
{"formula": "CaMo2O4", "space_group": "Pmmn", "property": "altermagnetism and spin splitting", "method": {"name": "r²SCAN+U (U = 2.7 eV on Mo)", "program": "dft", "known_error": "Its classing of a given order agreed with a second analysis for all 137 antiferromagnets in our tests, and r²SCAN overstated the largest splitting by 40% in the one metal that we set against photoemission (Yang et al., arXiv:2405.12575)."}, "notes": ["These values belong to the calculated collinear order, which may well not be the real one, and another order would have others.", "A mean splitting is over a k-mesh with points where symmetry allows no splitting, which in our tests made it typically 5% too low, and can hide most of a small one.", "The remaining notes are on the crystal's structure and ground state.", "The gap in r²SCAN+U may be too narrow, but a U on Mo or W can also open a gap in a crystal that is really a metal.", "r²SCAN+U can choose the wrong magnetic order, or give one to a crystal that really has none."], "caution": "The crystal's structure or ground state is in some doubt; see the notes after the results.", "values": {"is_altermagnet": true, "largest_spin_moment_within_a_sphere_μB": 1.67, "wave_type": "d", "mean_splitting_in_the_top_1_eV_of_filled_states_eV": 0.006, "mean_splitting_in_the_bottom_1_eV_of_empty_states_eV": 0.009, "largest_splitting_in_those_filled_states_eV": 0.036, "is_clearly_below_other_sorts_of_order": null, "best_other_order_less_best_altermagnet_meV_per_magnetic_atom": 0.5}, "structure": {"origin_choice": 2, "cell": {"a": 6.117, "b": 11.341, "c": 5.422}, "sites": [["Ca", "2a", 0.25, 0.25, 0.1504], ["Ca", "2b", 0.25, 0.75, 0.4701], ["Mo", "4c", 0, 0, 0], ["Mo", "4e", 0.25, 0.0117, 0.5161], ["O", "4e", 0.25, 0.1083, 0.8502], ["O", "4e", 0.25, 0.593, 0.1949], ["O", "8g", 0.0035, 0.6078, 0.6686]], "relaxed_in": "r²SCAN+U (U = 2.7 eV on Mo)", "starting_structure": "a calculated one from the Materials Project"}, "ground_state": {"method": "r²SCAN+U", "program": "dft", "energy_above_hull_meV_per_atom": 60, "magnetic_order": "antiferromagnetic"}, "notes_on_the_results": {"notes": ["In the calculated order, spins are opposed in half of the Mo1–Mo2 pairs at 3.04 Å and in all of the Mo1–Mo1 pairs at 3.06 Å. An element's sites are numbered as they come in the structure. The real crystal's pattern can be another.", "It is an altermagnet, of d-wave type. No translation or inversion takes one spin's atoms to the other's, but a twofold screw rotation does. So the two spins' bands are split, with a sign that changes across two surfaces through Γ. Of the orders that were searched, the best that isn't an altermagnet lies 3.3 meV per Mo higher. That compares the best order of each sort on the structure and k-points of the search's rougher runs, and so leaves out what each gains by relaxing. An order that alternates from cell to cell is no altermagnet. For each of the 7 distinct ways to double the cell, the one that is most like this order was also run, with no atom moved from this order's own relaxed structure. The lowest of those, which alternates across the (010) planes, lies 0.5 meV per Mo higher. The energy that is given for the best other order counts the lowest of the doubled cells too.", "The splittings leave out spin–orbit coupling, and are between each band and the same band of the other spin at its k-point. The largest splitting found in the top 1 eV of the filled states is 0.036 eV, between −0.22 and −0.18 eV from the valence top, at a point near k = (0.25, 0.33, 0.5). Bands are paired in order of energy, which understates a splitting where they cross. Here k is in the reciprocal axes of the conventional cell.", "The remaining notes are on the crystal's structure and ground state.", "The crystal lies 60 meV per atom above another structure of this formula, one from the Materials Project in space group Pnma.", "In its magnetic order, a distortion shifts atoms by up to 0.09 Å, which is averaged out in the structure that is given.", "A U works against bonds between atoms of Mo or W, and favours moments in their place: in our tests with r²SCAN, it removed the pairs of MoO₂'s measured structure, and took the real La₂Mo₂O₇ from 9 to 67 meV per atom above the hull. Here such atoms have moments and lie near enough to bond, so those moments, the structure and any gap may be false, and the crystal may seem more stable than it is."]}, "run_times": {"this_property": ["r²SCAN+U single point, 8 runs (spin-polarised): from 37 s (28 atoms, 64 k-points) to 72 s (56 atoms, 32 k-points) on 16 vCPUs (AMD EPYC), summing to 7.9 min."]}}